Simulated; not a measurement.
{"formula": "HfCoIr", "space_group": "Imma", "property": "magnetic ground state among collinear orders", "method": {"name": "r²SCAN", "program": "dft", "known_error": "On metals of V to Ni other than oxides and halides in our tests, it told rightly whether a magnet has a net moment or is an antiferromagnet in 82 of 96, made strong magnets' net moments 14% too large on average, and gave moments to 13 of 22 that have no magnetic order. Its competing phases and elements may have used any of our builds. Put on one zero, their energies agreed within 0.13 meV per atom in nine of ten, but about one magnetic run in fifty ended in another state."}, "notes": ["The moments are spins alone, and a site's is that within a sphere whose radius is about 0.4 of its atom's shortest bond.", "The values with spin–orbit coupling rest on a further run, with no atom moved and the spins started along c. All the others leave it out.", "Moments that are too large can reverse the polarisation's sign, as they do in iron.", "r²SCAN puts the magnetic metals Cr, Fe and Co too low in energy beside many of their compounds, so one that has been made can seem unstable, most of all where that element is among its competing phases.", "In our tests r²SCAN made most magnetic metals' net moments too large, a few by over half. A weak moment can be several times too large, and even a large one may not be real."], "caution": "Some of these results are doubtful; see the notes after them.", "values": {"magnetic_order": "ferromagnetic", "kind_of_order_is_decided_in_this_method": true, "net_moment_μB_per_formula_unit": 1.8, "magnetisation_T": 0.46, "site_moments_μB": {"Hf": -0.06, "Co": 1.72, "Ir": 0.22}, "spin_polarisation_at_fermi_level_percent": -19, "with_spin_orbit": {"sizes_of_spin_moments_μB": {"Co": 1.71, "Ir": 0.22}, "net_spin_moment_μB_per_formula_unit": 1.78}, "without_it_on_the_same_k_points": {"sizes_of_spin_moments_μB": {"Co": 1.73, "Ir": 0.22}, "net_spin_moment_μB_per_formula_unit": 1.81}, "list_of_orders": [{"order": "parallel spins", "energy_meV_per_magnetic_atom": 0}, {"order": "spins opposed in none of the Co–Co pairs at 2.43 Å, 1/4 at 4.42 Å and half at 5.33 Å", "energy_meV_per_magnetic_atom": 24}, {"order": "spins opposed in none of the Co–Co pairs at 2.43 Å, half at 4.42 Å and all at 5.33 Å", "energy_meV_per_magnetic_atom": 43}, {"order": "spins opposed in none of the Co–Co pairs at 2.43 Å, all at 4.42 Å and none at 5.33 Å", "energy_meV_per_magnetic_atom": 67}, {"order": "spins opposed in all of the Co–Co pairs at 2.43 Å, none at 4.42 Å and none at 5.33 Å", "energy_meV_per_magnetic_atom": 113}]}, "structure": {"cell": {"a": 4.863, "b": 5.328, "c": 7.065}, "sites": [["Hf", "4e", 0, 0.25, 0.6181], ["Co", "4c", 0.25, 0.25, 0.25], ["Ir", "4a", 0, 0, 0]], "relaxed_in": "r²SCAN", "starting_structure": "a calculated one from the Alexandria database"}, "ground_state": {"method": "r²SCAN", "program": "dft", "energy_above_hull_meV_per_atom": 89}, "notes_on_the_results": {"notes": ["By their coarse meshes of k-points, the list's energies can be several meV off.", "The polarisation is averaged over about 0.1 eV, and is negative since it favours the minority spin.", "This is the lowest state found from 11 collinear starts. The list's distances and energies, per Co, are from rougher runs with fewer k-points, on the structure relaxed from parallel spins. With the two compared states relaxed and with the full k-points, the best other state of short period (spins opposed in none of the pairs at 2.43 Å, half at 4.42 Å and all at 5.33 Å) lies 43 meV per Co higher. An order that turns over less often, as with two layers up and two down, or unevenly, as with one spin in four, lies closer to parallel spins, at +22 meV per Co with the full k-points, but isn't counted as the best other state. The list leaves out further states, from +74 up."]}}